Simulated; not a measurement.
{"formula": "AgMnAs2O7", "space_group": "C2", "property": "orbital make-up of the electronic states", "method": {"name": "r²SCAN+U (U = 1.7 eV on Mn), with Löwdin's projections of the states", "program": "our DFT code", "known_error": "In our tests on eleven compounds of Cr to Ni, VASP's U, which acts on other orbitals than our DFT code's, gave the d states 1 to 9 points more of the valence edge, in one made the lowest empty state another band's, and moved the d states' centre up by up to 0.4 eV and the anion's p down by up to 0.6 in the five where those were compared, while another choice of orbitals often changes a share by 10 to 60% of itself."}, "notes": ["Our DFT code projects the states on free atoms' orbitals, made orthogonal by Löwdin's method, and our own script averages over energy, so counts and shares are approximate.", "A shell's centre is the mean energy of the middle 80% of its filled states, over all its element's atoms, and its marks are the means around their 10% and 90% points. Its count includes its share of the bonds, so a formally empty shell has one too.", "What a shell has below the lowest energy that is counted, as in the 2s bands of N, O and F, is left out, so its count can be short.", "Energies are from the valence-band top, and states are counted down to −12 eV, or −17 for As 4s. A shell may have gaps between its marks, so its centre is a mean and needn't be a level. Weight in a distant band can pull a mark far out, and the centre too.", "The U lowers the filled states of the shell that it acts on and raises the empty ones, so these figures depend on its size.", "The shares of the highest filled and the lowest empty state are means over any states that are degenerate with them. Those within 0.3 eV can differ, since a flatter band nearby can outweigh that state.", "The rest of the states lies in shells that aren't named, such as most elements' outer s, or in no orbital, as between the atoms. Most metals' empty p shells aren't projected on, so their neighbours' counts and shares take in part of that weight.", "The remaining notes are on the crystal's structure and ground state.", "In our tests on oxides, the gap in r²SCAN with a U missed measured ones by 0.5 eV on average, and was about as often too wide as too narrow.", "r²SCAN+U can choose the wrong magnetic order, or give one to a crystal that really has none."], "caution": "The crystal's structure or ground state is in some doubt; see the notes after the results.", "structure": {"cell": {"a": 6.847, "b": 8.619, "c": 4.747, "beta": 98.81}, "sites": [["Ag", "2a", 0, 0, 0], ["Mn", "2a", 0, 0.3879, 0], ["As", "4c", 0.2195, 0.7268, 0.4156], ["O", "2b", 0, 0.8094, 0.5], ["O", "4c", 0.1262, 0.2165, 0.2759], ["O", "4c", 0.1741, 0.5605, 0.2444], ["O", "4c", 0.2203, 0.3755, 0.7938]], "relaxed_in": "r²SCAN+U (U = 1.7 eV on Mn)", "starting_structure": "a calculated one from the Open Quantum Materials Database"}, "values": {"filled_shells": {"Ag 4d": {"electrons_per_atom": 9.8, "centre_eV": -1.45, "lower_mark_eV": -3.7, "upper_mark_eV": -0.5}, "Mn 3d": {"electrons_per_atom": 4.9, "centre_eV": -4.1, "lower_mark_eV": -6.6, "upper_mark_eV": -1.5}, "As 4s": {"electrons_per_atom": 0.5, "centre_eV": -10.23, "lower_mark_eV": -11.4, "upper_mark_eV": -7.0}, "As 4p": {"electrons_per_atom": 1.2, "centre_eV": -6.29, "lower_mark_eV": -8.3, "upper_mark_eV": -3.3}, "O 2p": {"electrons_per_atom": 5.0, "centre_eV": -4.08, "lower_mark_eV": -7.6, "upper_mark_eV": -1.7}}, "shares_within_0.3_eV_of_the_valence_band_top_percent": {"Ag 4d": 60, "O 2p": 32, "Mn 3d": 4, "As 4p": 1, "the rest": 3}, "shares_within_0.3_eV_of_the_conduction_band_bottom_percent": {"Mn 3d": 46, "O 2p": 35, "Ag 4d": 8, "As 4p": 2, "As 4s": 1, "the rest": 7}, "shares_of_the_highest_filled_state_percent": {"Ag 4d": 60, "O 2p": 36, "Mn 3d": 2, "As 4p": 1, "the rest": 2}, "shares_of_the_lowest_empty_state_percent": {"Mn 3d": 50, "O 2p": 29, "Ag 4d": 7, "As 4p": 4, "As 4s": 1, "the rest": 9}}, "ground_state": {"method": "r²SCAN+U", "program": "our DFT code", "energy_above_hull_meV_per_atom": 24, "magnetic_order": "antiferromagnetic", "kind_of_order_is_decided_in_this_method": false}, "notes_on_the_results": {"notes": ["The remaining notes are on the crystal's structure and ground state.", "The magnetic order is undecided, since the lowest states are too close to rank with confidence.", "The gap depends on the order: in r²SCAN+U and on the same k-points, another state, with a net moment of 4.0 μB per formula unit, has a gap that is 0.20 eV narrower.", "The electrons with a U may settle in several states, and this is the lowest that a search found in this cell."]}, "run_times": {"this_property": ["Our DFT code, r²SCAN+U single point with density of states (22 atoms, 5×5×5 k-mesh, 810-point k-mesh for the density of states, spin-polarised): 2.3 min on 16 vCPUs (AMD EPYC)."]}}